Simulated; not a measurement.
{"material": "IrO₂ on AlN(0001)", "family": "contacts to nitride semiconductors", "design": {"semiconductor": "AlN", "face": "(0001)", "contact": "IrO2"}, "name": "IrO₂ on AlN(0001)", "semiconductor": "AlN", "semiconductor_face": "(0001)", "contact": "IrO2", "contact_structure": "rutile type", "contact_space_group": "P4_2/mnm", "spin": "none, so any magnetic order is left out", "terminating_element": null, "segregated_element": null, "method": "Periodic cells of alternating semiconductor and contact, each with two interfaces and its own orientation of the contact, which takes the strain. The learned potential PET-MAD chose each cell's endings and arrangement. Our DFT code then relaxed all but the semiconductor's middle in r²SCAN (PAW, 480 eV). A barrier joins r²SCAN's Fermi level to the bulk's HSE06 band edges through the electrostatic potential in that middle, with spin–orbit coupling in the valence edge. It is the named face's, and the interface energy is the mean of that face's and the opposite one's. The interface energy is against the bulk semiconductor and the strained contact, whose strain energy is the learned potential's, at the chemical potentials given, which are in the middle of any range that is left free, and against the pure element for any added atoms. That with no reservoir has each cell at the potentials that favour it least, of those that the two crystals allow. A relaxation has settled once its forces are under 0.12 eV/Å and the next step promises under 0.03 eV, or once they are under 0.35 eV/Å and two steps have gained under 0.03 eV.", "check_against_measurements": {"summary": "This method failed its comparison with measurements on such contacts. Against published electron barriers of 13 contacts on GaN and AlN, it was 1.16 eV off (root mean square), though studies of n-type and p-type layers differ by more than that among themselves. Within one study, the difference between two contacts was 1.00 eV off, which is worse than the 0.42 eV of predicting none. AlGaN₂, BN, most compounds and interface energies are unchecked. That comparison came before the search was made to favour stoichiometric faces, and a rerun of most of its cases was still worse than predicting none. The calculated gaps of GaN and AlN are 3.15 and 5.61 eV, against a measured 3.43 (Liu et al., MRS Proceedings) and 6.02 (Physical Review B 82, 075208, 2010). So these values are this method's, and aren't known to be a real contact's.", "properties": {}}, "notes": ["on this polar face the barrier is rough, as the potential's slope in the semiconductor's middle is followed in a straight line to the face", "every interface is clean and at 0 K; the search lets the outer 3 to 4 Å of each crystal mix, which for a reactive metal can take up most or all of the contact, as that may be only 11 Å thick", "the search is short and can miss the lowest arrangement, and the barriers have no image lowering or band bending", "the k-mesh is shifted to leave out the zone's centre, so states at a band's very edge aren't sampled; a negative barrier means that the Fermi level lies in the band, and its size is rough", "VASP supplied the band edges' small steps from the k-mesh to the true extrema, and the spin–orbit shift", "in choosing the cells, any more or less N than a stoichiometric face has was priced at whichever end of the semiconductor's range of chemical potentials favours it least", "the search could add or remove outer atoms, so the element that meets the contact needn't be the one that usually ends this face"], "caution": "Some of these results are doubtful; see the notes after them.", "electron_barrier_eV": 3.68, "hole_barrier_eV": 1.93, "hse06_band_gap_eV": 5.61, "interface_energy_J_per_m2": -3.99, "interface_energy_with_no_reservoir_J_per_m2": -0.48, "values_are": "means over the cells", "cells_without_a_result": 0, "barrier_standard_error_eV": 0.27, "barrier_standard_error_is": "from the 0.27 eV by which such a contact's cells usually scatter", "chemical_potentials_against_the_elements_eV": {"Al": -1.63, "N": -1.63, "Ir": -1.42, "O": -0.71}, "cells": [{"contact_face": "(101)", "contact_strains_percent": [3.8, -2.0], "area_angstrom2": 50.1, "formula": "Al62Ir16N52O40", "electron_barrier_eV": 3.68, "hole_barrier_eV": 1.93, "interface_energy_J_per_m2": -3.99, "rough_electron_barrier_at_the_opposite_face_eV": 3.66, "k_mesh": [6, 4, 1], "largest_force_eV_per_angstrom": 0.136, "relaxation_settled": true, "thickest_mixed_layer_angstrom": 3.5, "contact_atoms": 56, "contact_atoms_over_3.6_angstrom_from_the_semiconductors": 18, "structure_from_the_learned_potential": {"lattice_angstrom": [[0.0, 5.38, 0.0], [-9.318, 0.0, 0.0], [-2.938, -0.042, 35.925]], "species": ["Ir", "Al", "Ir", "Ir", "Ir", "O", "O", "O", "O", "Al", "O", "O", "O", "O", "O", "O", "Al", "O", "Al", "O", "Al", "Al", "Al", "Al", "N", "N", "N", "N", "N", "N", "Al", "Al", "Al", "Al", "Al", "Al", "N", "N", "N", "N", "N", "N", "Al", "Al", "Al", "Al", "Al", "Al", "N", "N", "N", "N", "N", "N", "Al", "Al", "Al", "Al", "Al", "Al", "N", "N", "N", "N", "N", "N", "Al", "Al", "Al", "Al", "Al", "Al", "N", "N", "N", "N", "N", "N", "Al", "Al", "Al", "Al", "Al", "Al", "N", "N", "N", "N", "N", "N", "Al", "Al", "Al", "Al", "Al", "Al", "N", "N", "N", "N", "N", "N", "Al", "Al", "Al", "Al", "Al", "Al", "N", "N", "N", "N", "N", "N", "Al", "Al", "Al", "Al", "Al", "Al", "N", "N", "O", "O", "N", "N", "Al", "Al", "Al", "Al", "Al", "Al", "O", "O", "O", "O", "O", "O", "Ir", "Ir", "Ir", "Ir", "O", "O", "O", "O", "O", "O", "O", "O", "Ir", "Ir", "Ir", "Ir", "O", "O", "O", "O", "O", "O", "O", "O", "Ir", "Ir", "Ir", "Ir", "O", "O", "O", "O"], "cartesian_positions_angstrom": [[-0.503, 4.278, -15.669], [-3.715, 3.764, -15.669], [-1.773, 1.037, -15.253], [-6.458, 3.574, -14.99], [-7.184, 1.011, -14.968], [-4.555, 2.462, -14.969], [-0.322, 2.362, -15.231], [-8.134, 4.6, -14.733], [-3.381, 5.158, -14.665], [-4.854, 0.794, -14.511], [-2.157, 1.375, -13.29], [-7.029, 1.286, -12.911], [-5.956, 3.565, -12.838], [-4.647, 0.752, -12.665], [-1.233, 4.522, -12.577], [-3.318, 3.472, -12.501], [-2.933, 5.234, -12.401], [-0.01, 1.935, -12.298], [-1.61, 2.794, -12.202], [-7.981, 4.479, -12.112], [-6.33, 5.235, -12.115], [-4.69, 2.535, -12.107], [-7.748, 2.729, -12.101], [-9.314, 0.181, -11.949], [-3.084, 0.022, -10.396], [-6.174, 5.36, -10.259], [-4.696, 2.641, -10.257], [-1.599, 2.714, -10.254], [-7.709, 2.647, -10.192], [-0.038, 0.055, -10.088], [-4.614, 4.473, -9.707], [-7.769, 4.474, -9.692], [-3.103, 1.77, -9.68], [-1.588, 4.499, -9.66], [-0.02, 1.851, -9.636], [-6.208, 1.751, -9.6], [-4.642, 4.473, -7.792], [-3.11, 1.779, -7.773], [-7.753, 4.482, -7.766], [-1.577, 4.484, -7.752], [-0.007, 1.825, -7.732], [-6.203, 1.776, -7.723], [-0.001, 0.007, -7.209], [-4.651, 2.685, -7.173], [-6.204, 5.359, -7.171], [-1.565, 2.696, -7.167], [-7.762, 2.696, -7.166], [-3.111, 5.378, -7.161], [-6.206, 5.372, -5.268], [-7.762, 2.689, -5.263], [-3.11, 5.381, -5.264], [-4.655, 2.691, -5.272], [-0.0, -0.002, -5.285], [-1.56, 2.69, -5.266], [-7.768, 4.483, -4.686], [-0.001, 1.79, -4.69], [-4.658, 4.48, -4.675], [-6.211, 1.79, -4.686], [-1.55, 4.485, -4.686], [-3.107, 1.794, -4.677], [-7.765, 4.483, -2.781], [0.0, 1.793, -2.781], [-4.659, 4.483, -2.781], [-6.212, 1.793, -2.781], [-1.553, 4.483, -2.781], [-3.106, 1.793, -2.781], [-6.212, 5.38, -2.193], [-7.765, 2.69, -2.193], [-3.106, 5.38, -2.193], [-4.659, 2.69, -2.193], [0.0, 0.0, -2.193], [-1.553, 2.69, -2.193], [-6.212, 5.38, -0.294], [-7.765, 2.69, -0.294], [-3.106, 5.38, -0.294], [-4.659, 2.69, -0.294], [0.0, 0.0, -0.294], [-1.553, 2.69, -0.294], [-7.765, 4.483, 0.294], [0.0, 1.793, 0.294], [-4.659, 4.483, 0.294], [-6.212, 1.793, 0.294], [-1.553, 4.483, 0.294], [-3.106, 1.793, 0.294], [-7.765, 4.483, 2.193], [0.0, 1.793, 2.193], [-4.659, 4.483, 2.193], [-6.212, 1.793, 2.193], [-1.553, 4.483, 2.193], [-3.106, 1.793, 2.193], [-6.212, 5.38, 2.781], [-7.765, 2.69, 2.781], [-3.106, 5.38, 2.781], [-4.659, 2.69, 2.781], [0.0, 0.0, 2.781], [-1.553, 2.69, 2.781], [-6.205, 5.379, 4.692], [-7.755, 2.688, 4.677], [-3.116, 5.378, 4.677], [-4.666, 2.689, 4.692], [0.008, 0.003, 4.677], [-1.56, 2.693, 4.677], [-7.76, 4.477, 5.271], [0.001, 1.805, 5.265], [-4.657, 4.478, 5.287], [-6.215, 1.788, 5.287], [-1.555, 4.495, 5.264], [-3.112, 1.788, 5.271], [0.002, 1.838, 7.14], [-1.555, 4.528, 7.138], [-7.74, 4.472, 7.167], [-3.13, 1.782, 7.165], [-4.663, 4.457, 7.22], [-6.208, 1.767, 7.22], [-1.573, 2.731, 7.731], [-9.298, 0.041, 7.731], [-4.655, 2.661, 7.754], [-6.216, 5.352, 7.756], [-3.101, 5.38, 7.801], [-7.77, 2.69, 7.803], [-1.673, 2.808, 9.548], [-9.199, 0.117, 9.548], [-4.744, 2.655, 9.686], [-6.126, 5.347, 9.69], [-3.202, 5.374, 9.691], [-7.672, 2.684, 9.696], [-4.626, 4.406, 10.399], [-6.246, 1.72, 10.405], [-1.492, 4.602, 10.362], [-0.069, 1.914, 10.356], [-2.846, 1.698, 10.424], [-8.03, 4.389, 10.429], [-1.278, 0.923, 11.33], [-0.276, 3.611, 11.33], [-7.49, 4.74, 12.13], [-3.384, 2.043, 12.127], [-2.732, 4.687, 12.316], [-8.139, 1.995, 12.338], [-4.302, 3.724, 12.828], [-6.568, 1.04, 12.841], [-1.988, 0.956, 13.136], [-8.887, 3.643, 13.138], [-5.106, 5.333, 13.611], [-5.756, 2.634, 13.639], [-0.457, 5.298, 13.864], [-1.101, 2.613, 13.871], [-2.827, 1.195, 14.894], [-7.455, 1.168, 14.983], [-3.413, 3.871, 14.914], [-8.068, 3.87, 14.906], [-4.286, 0.104, 15.549], [-8.924, 0.132, 15.673], [-6.604, 2.804, 15.591], [-1.972, 2.839, 15.667], [-5.098, 1.774, 16.31], [-0.47, 1.764, 16.387], [-5.75, 4.444, 16.198], [-1.089, 4.451, 16.435], [-2.858, 2.978, 17.456], [-7.476, 3.033, 17.424], [-3.495, 0.288, 17.395], [-8.14, 0.33, 17.488], [-4.338, 1.899, 18.203], [-9.047, 1.948, 18.228], [-6.665, 4.706, 18.173], [-2.07, 4.601, 18.243], [-5.152, 3.577, 19.154], [-0.585, 3.525, 19.025], [-5.798, 0.908, 18.986], [-1.122, 0.828, 19.038]]}, "structure_relaxed_in_r2scan": {"lattice_angstrom": [[0.0, 5.38, 0.0], [-9.318, 0.0, 0.0], [-3.141, -0.194, 35.978]], "species": ["Ir", "Al", "Ir", "Ir", "Ir", "O", "O", "O", "O", "Al", "O", "O", "O", "O", "O", "O", "Al", "O", "Al", "O", "Al", "Al", "Al", "Al", "N", "N", "N", "N", "N", "N", "Al", "Al", "Al", "Al", "Al", "Al", "N", "N", "N", "N", "N", "N", "Al", "Al", "Al", "Al", "Al", "Al", "N", "N", "N", "N", "N", "N", "Al", "Al", "Al", "Al", "Al", "Al", "N", "N", "N", "N", "N", "N", "Al", "Al", "Al", "Al", "Al", "Al", "N", "N", "N", "N", "N", "N", "Al", "Al", "Al", "Al", "Al", "Al", "N", "N", "N", "N", "N", "N", "Al", "Al", "Al", "Al", "Al", "Al", "N", "N", "N", "N", "N", "N", "Al", "Al", "Al", "Al", "Al", "Al", "N", "N", "N", "N", "N", "N", "Al", "Al", "Al", "Al", "Al", "Al", "N", "N", "O", "O", "N", "N", "Al", "Al", "Al", "Al", "Al", "Al", "O", "O", "O", "O", "O", "O", "Ir", "Ir", "Ir", "Ir", "O", "O", "O", "O", "O", "O", "O", "O", "Ir", "Ir", "Ir", "Ir", "O", "O", "O", "O", "O", "O", "O", "O", "Ir", "Ir", "Ir", "Ir", "O", "O", "O", "O"], "cartesian_positions_angstrom": [[-0.41, 4.313, -15.705], [-3.566, 3.774, -15.714], [-1.79, 0.944, -15.124], [-6.385, 3.57, -15.025], [-7.146, 1.093, -14.958], [-4.437, 2.42, -15.156], [-0.357, 2.232, -15.905], [-8.04, 4.612, -14.768], [-3.364, 5.116, -14.596], [-4.818, 0.813, -14.533], [-2.18, 1.367, -13.205], [-7.048, 1.302, -12.902], [-5.925, 3.572, -12.887], [-4.659, 0.772, -12.685], [-1.239, 4.513, -12.588], [-3.329, 3.463, -12.494], [-2.948, 5.222, -12.384], [-0.02, 1.945, -12.369], [-1.619, 2.798, -12.187], [-7.985, 4.478, -12.192], [-6.339, 5.233, -12.146], [-4.702, 2.536, -12.096], [-7.774, 2.739, -12.106], [-9.312, 0.186, -11.989], [-3.095, 0.02, -10.39], [-6.188, 5.36, -10.278], [-4.707, 2.642, -10.249], [-1.596, 2.712, -10.253], [-7.727, 2.659, -10.205], [-0.031, 0.058, -10.124], [-4.628, 4.477, -9.701], [-7.773, 4.48, -9.675], [-3.108, 1.773, -9.672], [-1.584, 4.504, -9.662], [-0.024, 1.845, -9.625], [-6.225, 1.752, -9.602], [-4.65, 4.476, -7.793], [-3.115, 1.781, -7.773], [-7.76, 4.484, -7.763], [-1.576, 4.488, -7.758], [-0.011, 1.822, -7.732], [-6.213, 1.777, -7.728], [-0.006, 0.008, -7.191], [-4.658, 2.685, -7.172], [-6.209, 5.362, -7.163], [-1.569, 2.698, -7.164], [-7.769, 2.696, -7.158], [-3.114, 5.378, -7.16], [-6.209, 5.373, -5.268], [-7.765, 2.691, -5.262], [-3.113, 5.381, -5.266], [-4.659, 2.692, -5.274], [-0.003, -0.0, -5.28], [-1.562, 2.692, -5.266], [-7.769, 4.484, -4.68], [-0.004, 1.792, -4.685], [-4.66, 4.481, -4.674], [-6.213, 1.792, -4.682], [-1.554, 4.485, -4.681], [-3.11, 1.794, -4.676], [-7.765, 4.483, -2.781], [0.0, 1.793, -2.781], [-4.659, 4.483, -2.781], [-6.212, 1.793, -2.781], [-1.553, 4.483, -2.781], [-3.106, 1.793, -2.781], [-6.212, 5.38, -2.193], [-7.765, 2.69, -2.193], [-3.106, 5.38, -2.193], [-4.659, 2.69, -2.193], [0.0, 0.0, -2.193], [-1.553, 2.69, -2.193], [-6.212, 5.38, -0.294], [-7.765, 2.69, -0.294], [-3.106, 5.38, -0.294], [-4.659, 2.69, -0.294], [0.0, 0.0, -0.294], [-1.553, 2.69, -0.294], [-7.765, 4.483, 0.294], [0.0, 1.793, 0.294], [-4.659, 4.483, 0.294], [-6.212, 1.793, 0.294], [-1.553, 4.483, 0.294], [-3.106, 1.793, 0.294], [-7.765, 4.483, 2.193], [0.0, 1.793, 2.193], [-4.659, 4.483, 2.193], [-6.212, 1.793, 2.193], [-1.553, 4.483, 2.193], [-3.106, 1.793, 2.193], [-6.212, 5.38, 2.781], [-7.765, 2.69, 2.781], [-3.106, 5.38, 2.781], [-4.659, 2.69, 2.781], [0.0, 0.0, 2.781], [-1.553, 2.69, 2.781], [-6.205, 5.378, 4.691], [-7.755, 2.687, 4.678], [-3.116, 5.377, 4.678], [-4.666, 2.688, 4.692], [0.008, 0.004, 4.678], [-1.56, 2.693, 4.678], [-7.761, 4.477, 5.266], [0.001, 1.805, 5.262], [-4.656, 4.477, 5.28], [-6.215, 1.787, 5.28], [-1.554, 4.495, 5.261], [-3.109, 1.787, 5.265], [0.003, 1.835, 7.142], [-1.554, 4.525, 7.14], [-7.743, 4.471, 7.163], [-3.126, 1.782, 7.162], [-4.663, 4.454, 7.215], [-6.208, 1.764, 7.214], [-1.57, 2.729, 7.728], [-9.3, 0.039, 7.728], [-4.654, 2.658, 7.743], [-6.216, 5.35, 7.745], [-3.1, 5.379, 7.792], [-7.769, 2.689, 7.795], [-1.669, 2.806, 9.55], [-9.2, 0.115, 9.549], [-4.739, 2.649, 9.666], [-6.131, 5.343, 9.67], [-3.195, 5.374, 9.688], [-7.673, 2.685, 9.693], [-4.626, 4.401, 10.379], [-6.243, 1.713, 10.386], [-1.489, 4.604, 10.366], [-0.064, 1.913, 10.36], [-2.851, 1.698, 10.415], [-8.018, 4.39, 10.42], [-1.268, 0.91, 11.336], [-0.279, 3.599, 11.337], [-7.492, 4.759, 12.122], [-3.38, 2.064, 12.116], [-2.752, 4.708, 12.317], [-8.118, 2.018, 12.337], [-4.314, 3.75, 12.829], [-6.559, 1.065, 12.844], [-1.986, 0.967, 13.132], [-8.885, 3.655, 13.135], [-5.093, 5.358, 13.632], [-5.77, 2.662, 13.658], [-0.464, 5.302, 13.883], [-1.085, 2.616, 13.882], [-2.829, 1.232, 14.893], [-7.476, 1.188, 14.975], [-3.39, 3.908, 14.896], [-8.061, 3.906, 14.906], [-4.283, 0.126, 15.553], [-8.924, 0.148, 15.673], [-6.612, 2.819, 15.592], [-1.981, 2.871, 15.65], [-5.152, 1.749, 16.332], [-0.495, 1.756, 16.41], [-5.743, 4.459, 16.211], [-1.076, 4.453, 16.433], [-2.869, 3.044, 17.401], [-7.487, 3.033, 17.423], [-3.436, 0.344, 17.366], [-8.144, 0.347, 17.487], [-4.294, 1.94, 18.159], [-9.062, 1.94, 18.228], [-6.69, 4.702, 18.202], [-2.078, 4.613, 18.252], [-5.243, 3.514, 19.14], [-0.666, 3.463, 19.039], [-5.602, 0.772, 19.024], [-1.119, 0.779, 19.053]]}}], "notes_on_the_results": {"notes": ["in its cell the two crystals have mixed, so the interface isn't abrupt: the barrier there is that of the mixed layer found, and not of the contact's own crystal and face, and the interface energy includes the heat of that reaction, as far as this thin cell and short search let it go", "the search could add or remove atoms at the chemical potentials given, as if from a reservoir, and the interface energy includes what that gained; had the two crystals been their only source, with pure elements left over, the same cells would give −0.48 J/m², or less if those elements reacted in turn"]}, "run_times": ["structure search with the learned potential PET-MAD (170 atoms): 895 s on 16 vCPUs (AMD EPYC).", "r²SCAN relaxation in our DFT code (170 atoms): 341 s on 16 vCPUs (Intel Xeon).", "r²SCAN single point in our DFT code (170 atoms): 951 s on 16 vCPUs (Intel Xeon)."]}